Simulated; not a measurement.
{"formula": "CsRb2ZrCl8", "space_group": "P2/m", "property": "effective masses", "method": {"name": "r²SCAN+rVV10 without spin–orbit coupling or phonons, as the bare bands' conductivity masses, averaged over each edge's carriers at 300 K", "program": "The DFT code and BoltzTraP2 26.3.1", "known_error": "We have no test on magnets, whose masses depend strongly on the functional."}, "notes": ["A carrier's mass is the harmonic mean over directions.", "The distance to the next band is the least at one k-point, among the states within 0.1 eV of the edge.", "The moments are held in their order, which a real crystal may have lost at 300 K. Another order, even of nearly the same energy, can halve or double a heavy mass.", "Values are capped at 50 mₑ. A heavier mass is only rough, and the interpolation's noise can make it far too light.", "The remaining notes are on the crystal's structure and ground state.", "r²SCAN+rVV10 can choose the wrong magnetic order, or give one to a crystal that really has none."], "caution": "Some of these results are doubtful; see the notes after them.", "values": {"electron_mass_mₑ": 0.41, "electron_masses_by_direction_mₑ": {"along a": 0.14, "along b": "over 50", "normal to the ab plane": "over 50"}, "electron_density_of_states_mass_mₑ": 4.5, "effective_density_of_conduction_states_at_300_K_per_cm3": 2.4e+20, "distance_to_the_next_conduction_band_of_its_spin_eV": 2.06, "hole_mass_mₑ": 0.31, "hole_masses_by_direction_mₑ": {"along a": 0.1, "along b": "over 50", "normal to the ab plane": "over 50"}, "hole_density_of_states_mass_mₑ": 4.2, "effective_density_of_valence_states_at_300_K_per_cm3": 2.2e+20, "distance_to_the_next_valence_band_of_its_spin_eV": 0.88}, "structure": {"cell": {"a": 5.73, "b": 7.007, "c": 9.324, "beta": 107.1}, "sites": [["Cs", "1a", 0, 0, 0], ["Rb", "2n", 0.3571, 0.5, 0.689], ["Zr", "1c", 0, 0, 0.5], ["Cl", "2m", 0.3572, 0, 0.7286], ["Cl", "2n", 0.2315, 0.5, -0.0009], ["Cl", "4o", 0.1774, 0.2493, 0.3768]], "relaxed_in": "r²SCAN+rVV10", "starting_structure": "a calculated one from the Alexandria database"}, "ground_state": {"method": "r²SCAN+rVV10", "program": "dft", "energy_above_hull_meV_per_atom": 48, "magnetic_order": "antiferromagnetic"}, "notes_on_the_results": {"notes": ["Electrons: 0.14 mₑ along a, over 2500 along b and over 2500 normal to the ab plane, with a harmonic mean of 0.41. Their density-of-states mass, with all bands and valleys, is 4.47 mₑ. At the edge's own wavevector, the next band of its spin lies 2.16 eV higher. Among the states within 0.1 eV of the edge, that vertical distance falls to about 2.06 eV.", "Holes: 0.10 mₑ along a, 1600 along b and 3100 normal to the ab plane, with a harmonic mean of 0.31. Their density-of-states mass, with all bands and valleys, is 4.24 mₑ. At the edge's own wavevector, the next band of its spin lies 0.99 eV lower. Among the states within 0.1 eV of the edge, that vertical distance falls to about 0.88 eV.", "The gap of these bands, 0.84 eV, is well under HSE06's, 1.81, so a light band's mass is probably too light.", "The magnetic cell is twice as large as the crystal's primitive cell. That folds the bands, so the next band can be the same one, brought from another wavevector.", "The remaining notes are on the crystal's structure and ground state.", "Where a spin is spread over several atoms, as here, the gap in r²SCAN+rVV10 was typically about half of HSE06's in our tests."]}, "run_times": {"this_property": ["r²SCAN+rVV10 single point with band energies, 7 runs (24 atoms, 120 k-points, spin-polarised): from 47 s (bands at 1 k-point) to 3.1 min (bands at 273 k-points) on 16 vCPUs (Intel Xeon), summing to 14 min.", "BoltzTraP2, band interpolation and Boltzmann transport (24 atoms, 4 bands, 706 irreducible k-points): 12 s on 4 vCPUs (AMD EPYC).", "Together these used 3.8 vCPU-hours."]}}